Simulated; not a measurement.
{"formula": "V12NiAl3", "space_group": "Pmmm", "property": "a calculation that gave no result", "of": {"calculation": "magnetocrystalline anisotropy", "settings": {"functional": "r2SCAN", "self-consistent": false}}, "method": {"name": "magnetocrystalline anisotropy, for the crystal as relaxed in r²SCAN", "program": "dft"}, "caution": "The crystal's structure or ground state is in some doubt; see the notes after the results.", "structure": {"cell": {"a": 4.711, "b": 4.742, "c": 9.552}, "sites": [["V", "2m", 0, 0.2553, 0], ["V", "2n", 0, 0.2362, 0.5], ["V", "2s", 0.5, 0, 0.1145], ["V", "2s", 0.5, 0, 0.3681], ["V", "4x", 0.2541, 0.5, 0.2436], ["Ni", "1f", 0.5, 0.5, 0], ["Al", "1h", 0.5, 0.5, 0.5], ["Al", "2q", 0, 0, 0.2485]], "relaxed_in": "r²SCAN", "starting_structure": "a calculated one from the Alexandria database"}, "ground_state": {"method": "r²SCAN", "program": "dft", "energy_above_hull_meV_per_atom": 80, "magnetic_order": "ferrimagnetic", "kind_of_order_is_decided_in_this_method": false}, "notes_on_the_results": {"notes": ["The anisotropy is not settled, since the spins' response to spin–orbit coupling comes out unstable. An unstable response may be the method's fault, or the calculated collinear order may be no minimum.", "The remaining notes are on the crystal's structure and ground state.", "The magnetic order is undecided, since the lowest states are too close to rank with confidence. DFT often gives a metal weak moments that the real one lacks, so this one's may not be real."]}, "run_times": {"this_calculation": ["r²SCAN single point with force-theorem magnetic anisotropy, stopped by an error, 3 runs (16 atoms, 216 k-points, spin-polarised): 73 s to 4.4 min each on 16 vCPUs (AMD EPYC), summing to 7.1 min."]}}